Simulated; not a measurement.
{"formula": "ScAsSe", "space_group": "Pnma", "property": "spin–orbit splittings at the band edges", "method": {"name": "r²SCAN with spin–orbit coupling", "program": "dft", "known_error": "In our tests on 11 semiconductors with no atom heavier than tellurium, r²SCAN's split-off energies were typically 5% under the measured ones (in Carrier and Wei, arXiv:cond-mat/0403409), while its gaps are usually too narrow, and its spin splittings have had only one test against measurement (Sakano et al., arXiv:1205.3005)."}, "notes": ["The bands, and so the gap, were made self-consistent with spin–orbit coupling, with no atom moved.", "The crystal has an inversion, which with time reversal keeps every level twofold, so no band's spins are split.", "Coordinates of k are in the reciprocal axes of the conventional cell."], "caution": "The crystal's structure or ground state is in some doubt; see the notes after the results.", "structure": {"cell": {"a": 6.941, "b": 3.717, "c": 9.21}, "sites": [["Sc", "4c", 0.2229, 0.25, 0.164], ["As", "4c", 0.1069, 0.25, 0.4592], ["Se", "4c", 0.076, 0.25, 0.8462]], "relaxed_in": "r²SCAN", "starting_structure": "a calculated one from the Alexandria database"}, "values": {"r²SCAN_gap_without_the_coupling_eV": 0.19, "r²SCAN_gap_with_the_coupling_eV": 0.18, "valence_top_at": "near k = (0.35, 0, 0)", "conduction_bottom_at": "Γ", "valence_spin_splitting_meV": 0, "valence_spin_splitting_coefficient_α_eV_Å": 0, "conduction_spin_splitting_meV": 0, "conduction_spin_splitting_coefficient_α_eV_Å": 0}, "ground_state": {"method": "r²SCAN", "program": "dft", "energy_above_hull_meV_per_atom": 87, "magnetic_order": "none"}, "notes_on_the_results": {"notes": ["Without the coupling, neither edge is a threefold level that lies clear of the other bands, so no split-off energy is given.", "The remaining notes are on the crystal's structure and ground state.", "Another structure of this formula, one built by analogy in space group P4/nmm, lies 24 meV per atom below the crystal.", "In r²SCAN, a gap as narrow as this crystal's is often half the real one, or less."]}, "run_times": {"this_property": ["r²SCAN+SOC single point with band energies (12 atoms, 60 k-points, with a search for the band edges over many further k-points): 23 s on 16 vCPUs (AMD EPYC)."]}}